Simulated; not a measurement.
{"formula": "Er5Si3", "space_group": "P6_3/mcm", "property": "electric field gradients and quadrupole couplings", "method": {"name": "r²SCAN", "program": "our DFT code", "known_error": "In our tests on 74 crystals, 83 quadrupole couplings of various elements lay typically 10% from the measured ones, and within 25% four times in five, though small ones can be far off."}, "notes": ["The gradients are for atoms at rest. Vzz is the tensor's principal value of largest size. A site's number counts its element's sites in the structure's order.", "In our tests on five metals of lanthanides with 4f in the core, each relaxed in both codes, our DFT code's and VASP's gradients at atoms other than the lanthanide and Pt differed by up to a quarter, and small ones and their asymmetries by more.", "The remaining notes are on the crystal's structure and ground state.", "Er is calculated as trivalent, with its 4f electrons held in the core, so their moment and levels are left out. Its PAW file is pslibrary's, regenerated with an added f projector that was set by agreement with VASP."], "structure": {"cell": {"a": 8.33, "c": 6.264}, "sites": [["Er", "4d", "1/3", "2/3", 0], ["Er", "6g", 0.2427, 0, 0.25], ["Si", "6g", 0.6059, 0, 0.25]], "relaxed_in": "r²SCAN", "starting_structure": "a calculated one from the Materials Project"}, "values": {"sites": {"Er1": {"Vzz_1e21_V_per_m2": null}, "Er2": {"Vzz_1e21_V_per_m2": null}, "Si": {"Vzz_1e21_V_per_m2": 2.97, "asymmetry": 0.09, "Vzz_axis": "along c"}}}, "ground_state": {"method": "r²SCAN", "program": "our DFT code", "energy_above_hull_meV_per_atom": 0, "magnetic_order_without_4f_moments": "none"}, "notes_on_the_results": {"notes": ["In 10²¹ V/m², Vzz comes out as +0.86 (asymmetry 0.00) at Er1 and −13.0 (asymmetry 0.47) at Er2. That isn't given as a value, since the 4f electrons are frozen as a round shell, which leaves out their own gradient.", "By Löwdin's projections, Si's p orbital along the axis of Vzz holds 1.03 electrons, and the two across it 1.13 each on average. These counts move charge from anions to cations, so they compare only between sites with like neighbours, and to about 0.03 electron. In our tests an imbalance of under 0.2 electron followed the gradient poorly."]}, "run_times": {"this_property": ["Our DFT code, r²SCAN single point with electric field gradients (16 atoms, 640 k-points): 10 s on 16 vCPUs (AMD EPYC).", "Our DFT code, r²SCAN single point with electric field gradients (16 atoms, 288 k-points): 24 s on 4 vCPUs (AMD EPYC).", "Our DFT code, r²SCAN single point (16 atoms, 288 k-points): 42 s on 4 vCPUs (AMD EPYC).", "Together these used 7.1 vCPU-minutes."]}}